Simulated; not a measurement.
{"formula": "Sc6SnGe2S3", "space_group": "C2/m", "property": "relaxed structure and formation energy", "method": {"name": "r²SCAN", "program": "dft", "known_error": "On compounds other than oxides and halides in our tests, it missed measured formation enthalpies by 0.06 eV per atom and volumes by 1.6% on average. Its competing phases and elements may have used any of our builds. Put on one zero, their energies agreed within 0.13 meV per atom in nine of ten, but about one magnetic run in fifty ended in another state."}, "notes": ["A learned potential took the relaxation's first steps, and DFT finished it. No distortion of lower symmetry was looked for, except any that an order of spins or orbitals brings, so the crystal may be unstable against one.", "The values with spin–orbit coupling rest on a further run, with no atom moved. All the others leave it out.", "The hull is built from a list of measured and predicted phases of these elements, in the same method. Most of those were relaxed by a learned potential and then loosely by DFT, which in a few left the potential's cell as it was.", "In our tests the cohesive energies of 22 transition metals missed by 0.4 eV per atom on average, and a compound carries its elements' errors in proportion.", "The states at the Fermi level are averaged over about 0.1 eV.", "A label such as Sc1 counts that element's sites, in the structure's order.", "Our list of phases has no other structure of this formula, so none was compared."], "values": {"formation_energy_eV_per_atom": -1.439, "energy_above_hull_meV_per_atom": 74, "cohesive_energy_eV_per_atom": 5.11, "band_gap_eV": 0.0, "states_at_fermi_level_per_eV_per_atom": 0.29, "unenhanced_sommerfeld_coefficient_mJ_per_K2_per_mol_of_atoms": 0.69, "density_g_per_cm3": 4.33, "volume_Å3_per_atom": 20.15, "magnetic_order": "none", "formation_energy_with_spin_orbit_eV_per_atom": -1.44, "band_gap_with_spin_orbit_eV": 0.0, "states_at_fermi_level_with_spin_orbit_per_eV_per_atom": 0.29, "dimensions_of_bonding": 3, "is_polar": false, "nearest_neighbours_Å": {"Sc–S": 2.61, "Sc–Ge": 2.7, "Sc–Sn": 2.83}, "neighbours": {"Sc1": "3 Ge (1 at 2.70 and 2 at 2.71 Å) and 3 S (2 at 2.73 and 1 at 2.77 Å)", "Sc2": "3 S (1 at 2.61 and 2 at 2.75 Å), 2 Ge at 2.71 Å and 1 Sn at 2.83 Å", "Sc3": "3 S (2 at 2.61 and 1 at 2.71 Å), 1 Ge at 2.73 Å, 2 Sn at 2.84 Å and 1 Sc at 3.58 Å", "Sn": "6 Sc (2 at 2.83 and 4 at 2.84 Å) [octahedron, angles 84 to 96°]", "Ge": "6 Sc (1 at 2.70, 4 at 2.71 and 1 at 2.73 Å) [octahedron, angles 87 to 96°]", "S1": "6 Sc (4 at 2.61 and 2 at 2.77 Å) [SSc₆ octahedron, angles 87 to 93°]", "S2": "6 Sc at 2.61 to 2.75 Å [SSc₆ octahedron]"}, "shortest_distances_of_other_pairs_Å": {"Sn–Sn": 3.79, "Ge–Ge": 3.79, "Sn–Ge": 3.79}, "lowest_mixture_of_other_formulas": [{"formula": "Sc3GeS2", "space_group": "Immm", "share_of_atoms": 0.7, "formation_energy_eV_per_atom": -1.76, "structure_is_from": "Alexandria"}, {"formula": "Sc5Sn3S", "space_group": "P6_3/mcm", "share_of_atoms": 0.15, "formation_energy_eV_per_atom": -1.115, "structure_is_by_analogy": true}, {"formula": "ScGe", "space_group": "Cmcm", "share_of_atoms": 0.1, "formation_energy_eV_per_atom": -0.895, "structure_is_from": "the Materials Project"}, {"formula": "ScSn2", "space_group": "I4_1/amd", "share_of_atoms": 0.05, "formation_energy_eV_per_atom": -0.473, "structure_is_from": "the Materials Project"}], "energy_above_that_mixture_meV_per_atom": 74}, "structure": {"cell": {"a": 16.913, "b": 3.79, "c": 7.807, "beta": 104.88}, "sites": [["Sc", "4i", 0.1696, 0, 0.5806], ["Sc", "4i", 0.1733, 0, 0.0881], ["Sc", "4i", 0.499, 0, 0.2701], ["Sn", "2a", 0, 0, 0], ["Ge", "4i", 0.3347, 0, 0.669], ["S", "2c", 0, 0, 0.5], ["S", "4i", 0.3331, 0, 0.1696]], "relaxed_in": "r²SCAN", "before_relaxation": {"source": "a calculated one from the Alexandria database", "space_group": "C2/m", "cell": {"a": 16.977, "b": 3.784, "c": 7.833, "beta": 106.21}, "sites": [["Sc", "4i", 0.1689, 0, 0.5801], ["Sc", "4i", 0.1748, 0, 0.0832], ["Sc", "4i", 0.4965, 0, 0.2725], ["Sn", "2a", 0, 0, 0], ["Ge", "4i", 0.336, 0, 0.6732], ["S", "2c", 0, 0, 0.5], ["S", "4i", 0.3332, 0, 0.1716]]}}, "notes_on_the_results": {"notes": ["Through its 3 S, each Sc shares edges with 3 Sc, and corners with 9 Sc (Sc–S–Sc 87 to 180°). That count leaves out Sn and Ge.", "The formation energy is relative to hcp Sc (ferromagnetic in r²SCAN, unlike the real metal; the moments lower that metal by about 40 meV per Sc atom), grey Sn, diamond Ge and orthorhombic S₈.", "No lower state came from starting with parallel spins."]}, "run_times": {"relaxation_and_ground_state": ["The learned potential PET-MAD, first guess at the structure, which DFT may not use (12 atoms): 14 s on 4 vCPUs (AMD EPYC).", "r²SCAN single point, 2 runs (12 atoms): 15 s (135 k-points, light settings) and 18 s (36 k-points, spin-polarised) on 4 vCPUs (AMD EPYC).", "r²SCAN single point, 3 runs (12 atoms): from 7 s (135 k-points, spin-polarised, light settings) to 15 s (405 k-points) on 16 vCPUs (AMD EPYC), summing to 31 s.", "r²SCAN relaxation (12 atoms, 160 k-points, 5 steps): 12 s on 16 vCPUs (AMD EPYC).", "r²SCAN single point with band energies (12 atoms, 192 k-points, bands at 282 k-points): 13 s on 16 vCPUs (AMD EPYC).", "r²SCAN single point with density of states (12 atoms, 96 k-points, 768-point k-mesh for the density of states): 14 s on 16 vCPUs (AMD EPYC).", "r²SCAN+SOC single point with density of states (12 atoms, 96 k-points, 768-point k-mesh for the density of states): 59 s on 16 vCPUs (AMD EPYC).", "Together these used 38 vCPU-minutes."]}}